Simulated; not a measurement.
{"formula": "Cs2LiTiF6", "space_group": "C2/m", "property": "orbital make-up of the electronic states", "method": {"name": "r²SCAN+U (U = 1.4 eV on Ti), with Löwdin's projections of the states", "program": "our DFT code", "known_error": "In our tests on eleven compounds of Cr to Ni, VASP's U, which acts on other orbitals than our DFT code's, gave the d states 1 to 9 points more of the valence edge, in one made the lowest empty state another band's, and moved the d states' centre up by up to 0.4 eV and the anion's p down by up to 0.6 in the five where those were compared, while another choice of orbitals often changes a share by 10 to 60% of itself."}, "notes": ["Our DFT code projects the states on free atoms' orbitals, made orthogonal by Löwdin's method, and our own script averages over energy, so counts and shares are approximate.", "A shell's centre is the mean energy of the middle 80% of its filled states, over all its element's atoms, and its marks are the means around their 10% and 90% points. Its count includes its share of the bonds, so a formally empty shell has one too.", "What a shell has below the lowest energy that is counted, as in the 2s bands of N, O and F, is left out, so its count can be short.", "Energies are from the valence-band top, and states are counted down to −12 eV, or −17 for Cs 5p. A shell may have gaps between its marks, so its centre is a mean and needn't be a level. Weight in a distant band can pull a mark far out, and the centre too.", "The U lowers the filled states of the shell that it acts on and raises the empty ones, so these figures depend on its size.", "The shares of the highest filled and the lowest empty state are means over any states that are degenerate with them. Those within 0.3 eV can differ, since a flatter band nearby can outweigh that state.", "The rest of the states lies in shells that aren't named, such as most elements' outer s, or in no orbital, as between the atoms. Most metals' empty p shells aren't projected on, so their neighbours' counts and shares take in part of that weight.", "The empty d shell of Cs isn't projected on, so the other atoms' shares take in part of that weight.", "These states are calculated without spin–orbit coupling, which would split Cs 5p.", "The remaining notes are on the crystal's structure and ground state.", "In our tests on five chlorides and bromides, the gap in r²SCAN with a U was up to 1.5 eV too narrow. We have tested no fluoride, whose gap may be several eV too narrow.", "r²SCAN+U can choose the wrong magnetic order, or give one to a crystal that really has none.", "A U can give moments to a compound with one d electron that really has none, as it does the metal SrVO₃, and VO₂, whose ions really pair.", "With a U, an order of the d orbitals can distort a crystal far more than it really does."], "caution": "The crystal's structure or ground state is in some doubt; see the notes after the results.", "values": {"filled_shells": {"Cs 5p": {"electrons_per_atom": 6.0, "centre_eV": -8.68, "lower_mark_eV": -9.0, "upper_mark_eV": -7.5}, "Ti 3d": {"electrons_per_atom": 2.0, "centre_eV": -3.77, "lower_mark_eV": -6.7, "upper_mark_eV": 0.0}, "F 2p": {"electrons_per_atom": 5.7, "centre_eV": -5.52, "lower_mark_eV": -6.6, "upper_mark_eV": -4.7}}, "shares_within_0.3_eV_of_the_valence_band_top_percent": {"Ti 3d": 82, "F 2p": 15, "the rest": 2}, "shares_within_0.3_eV_of_the_conduction_band_bottom_percent": {"Ti 3d": 88, "F 2p": 10, "the rest": 2}, "shares_of_the_highest_filled_state_percent": {"Ti 3d": 82, "F 2p": 16, "the rest": 2}, "shares_of_the_lowest_empty_state_percent": {"Ti 3d": 87, "F 2p": 10, "the rest": 4}, "other_spins_edge_below_the_valence_band_top_eV": 4.56, "other_spins_edge_above_the_conduction_band_bottom_eV": 0.64, "top_and_bottom_have_opposite_spins": false}, "structure": {"cell": {"a": 10.854, "b": 6.277, "c": 5.151, "beta": 91.26}, "sites": [["Cs", "4i", 0.3312, 0, 0.7818], ["Li", "2a", 0, 0, 0], ["Ti", "2c", 0, 0, 0.5], ["F", "4i", 0.1402, 0, 0.2535], ["F", "8j", 0.0694, 0.2162, 0.7364]], "relaxed_in": "r²SCAN+U (U = 1.4 eV on Ti)", "starting_structure": "a calculated one, made by putting other elements into a structure from the Materials Project or the Crystallography Open Database and relaxing it with the learned potential PET-OMat"}, "ground_state": {"method": "r²SCAN+U", "program": "our DFT code", "energy_above_hull_meV_per_atom": 20, "magnetic_order": "ferromagnetic", "kind_of_order_is_decided_in_this_method": false}, "notes_on_the_results": {"notes": ["The highest energy at which Cs 5p holds most of the states is −8.32 eV, and the next band begins 1.40 eV above that.", "The remaining notes are on the crystal's structure and ground state.", "The crystal's relaxation began in space group P-3m1 with 10 atoms in the primitive cell, and didn't keep that symmetry.", "The magnetic order is undecided, since the lowest states are too close to rank with confidence.", "The electrons with a U may settle in several states, and this is the lowest that a search found in this cell."]}, "run_times": {"this_property": ["Our DFT code, r²SCAN+U single point with density of states (10 atoms, 5×5×5 k-mesh, 1,100-point k-mesh for the density of states, spin-polarised): 59 s on 16 vCPUs (Intel Xeon)."]}}